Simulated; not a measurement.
{"formula": "CaNiGeSi2", "space_group": "I4mm", "property": "band gap", "method": {"name": "HSE06, without phonons or spin–orbit coupling", "program": "dft", "known_error": "In our tests HSE06 closed several narrow gaps, of up to 0.3 eV, and an optical one of 0.75 eV. A zero can also be false where the real crystal has a lower symmetry."}, "structure": {"cell": {"a": 4.105, "c": 9.839}, "sites": [["Ca", "2a", 0, 0, 0], ["Ni", "2a", 0, 0, 0.3481], ["Ge", "2a", 0, 0, 0.586], ["Si", "4b", 0, 0.5, 0.2484]], "relaxed_in": "r²SCAN", "starting_structure": "a calculated one from the Open Quantum Materials Database"}, "values": {"band_gap_eV": 0.0}, "ground_state": {"method": "r²SCAN", "program": "dft", "energy_above_hull_meV_per_atom": 66, "band_gap_eV": 0.0, "magnetic_order": "none"}, "run_times": {"this_property": ["HSE06 single point with band energies (5 atoms, 243 k-points, bands at 5 k-points): 18 s on 16 vCPUs (AMD EPYC)."]}}